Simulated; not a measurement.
{"formula": "MgTa2B6", "space_group": "P6/mmm", "property": "optical response and colour of a metal", "method": {"name": "r²SCAN", "program": "dft", "known_error": "In our tests on 21 metals, its reflectance near 633 nm missed the measured one by 4 percentage points in the median, but by 19 to 28 in copper, TiN and AuAl₂, and in an earlier test by 38 in VN."}, "notes": ["The spectrum is that of independent particles, without local fields or spin–orbit coupling. The free electrons' damping isn't calculated, but taken as 0.1 eV. The transitions between bands are smeared by 0.1 eV, and their lifetimes, which would smooth peaks and dips, are left out.", "A reflectance is a flat surface's at normal incidence, and the colour is that of its mirror reflection in daylight. They and ε are means over polarisations. The film is free-standing and has that mean ε, and the sunlight is AM1.5G. The sphere is far smaller than the wavelength, and a value for a range is a mean over photon energy.", "The lowest plasmon is taken as the first energy at which ε₁ rises through zero with an ε₂ under 2, or under 5 if that zero is sharp. The strongest peak of energy loss can lie far higher. Over 8 eV ε₁ often grazes zero, so the plasmon can be many eV wide, and another zero could have counted. Its energy hasn't been tested against measurement."], "caution": "The crystal's structure or ground state is in some doubt; see the notes after the results.", "values": {"unscreened_plasma_energy_of_free_electrons_eV": 4.68, "least_unscreened_plasma_energy_over_polarisations_eV": 3.85, "polarisation_of_plasmon_and_onset": "across c", "lowest_plasmon_eV": 23.47, "interband_onset_eV": null, "reflectance_percent": {"450 nm": 52, "550 nm": 56, "633 nm": 56, "650 nm": 56}, "permittivity_at_633_nm": {"ε1": 1.9, "ε2": 23}, "interband_ε2": {"0.5 eV": 44, "0.75 eV": 32, "1 eV": 26, "1.25 eV": 27, "1.5 eV": 26, "2 eV": 23, "3 eV": 14, "5 eV": 9.3}, "colour_CIELAB": {"L*": 79, "a*": 0, "b*": 3, "C*": 3}, "sunlight_absorbed_by_an_opaque_piece_percent": 42, "daylight_through_a_10_nm_film_percent": 21, "width_of_hyperbolic_range_eV": 0.0, "absorption_of_a_small_sphere_in_water_um2_per_um3": {"400 to 700 nm": 15, "700 to 1350 nm": 4.7}, "mean_interband_ε2_from_800_to_2500_nm": 30}, "structure": {"cell": {"a": 5.313, "c": 3.341}, "sites": [["Mg", "1a", 0, 0, 0], ["Ta", "2c", "1/3", "2/3", 0], ["B", "6k", 0.3321, 0, 0.5]], "relaxed_in": "r²SCAN", "starting_structure": "a calculated one from the Alexandria database"}, "ground_state": {"method": "r²SCAN", "program": "dft", "energy_above_hull_meV_per_atom": 55, "magnetic_order": "none"}, "notes_on_the_results": {"notes": ["The free electrons' plasma energy is 4.68 eV (5.0 across c and 3.8 along c). The plasmon is given for light polarised across c, where the crystal conducts best. That polarisation's ε₁ first rises through zero at 3.27 eV, but with an ε₂ of 10 that is too damped to count as a plasmon. The lowest zero that is sharp, or has little loss, is the plasmon at 23.47 eV.", "For light polarised across c, the ε₂ of the transitions between bands is already over 1 at 0.3 eV, the lowest energy that is looked at, so no onset is given. A clear window, in which it stays under 1 just above the plasmon, is looked for only where the plasmon lies under 5 eV.", "At 633 nm, by axis, ε is −2.1 + 22i across c and 10 + 26i along c. Depending on the polarisation, it reflects 57% across c and 54% along c, a contrast of 3 points.", "Between 0.5 and 5 eV, a small sphere of it in water absorbs with its most prominent peak at 4.20 eV, where its cross-section for each volume is 45 μm² per μm³ and ε is 0.45 + 6.7i for the polarisation that absorbs most. The sphere's plasmon needs ε₁ near −3.5 and a small ε₂.", "From 0.77 eV to 3.27 eV, ε₁ is negative for one polarisation and positive for another, and that is the widest of several such stretches. But to count as hyperbolic it has to be larger in size than ε₂ in both, and no such range is 0.05 eV wide. Within that stretch it comes nearest at 0.92 eV, where ε is −13 + 33i across c and 8.7 + 22i along c.", "The remaining notes are on the crystal's structure and ground state.", "The crystal lies 55 meV per atom above another structure of this formula, one from our own calculations in space group R-3m."]}, "run_times": {"this_property": ["r²SCAN single point with independent-particle optics (9 atoms, 832 k-points, 68 bands, k·p interpolation between the k-points): 34 s on 4 vCPUs (AMD EPYC)."]}}